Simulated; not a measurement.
{"formula": "Cs2YbBrCl3", "space_group": "I4mm", "property": "refractive index and optical absorption", "method": {"name": "r²SCAN+rVV10 by independent particles, moved to HSE06's gap, without excitons, local fields, phonons or spin–orbit coupling", "program": "dft", "known_error": "We have no test on compounds of ytterbium, and in our tests on 54 other crystals with direct gaps over 1.2 eV, it missed the refractive index measured below the gap by 3% on average."}, "notes": ["The onsets share the error of HSE06's gap. In our tests on two compounds of divalent ytterbium, HSE06's gap without spin–orbit coupling was 0.3 and 0.85 eV narrower than the measured one.", "HSE06 puts ytterbium's filled 4f levels too high, so a gap that starts from them is too narrow, and far too narrow with the coupling.", "The remaining notes are on the crystal's structure and ground state.", "r²SCAN binds trivalent Yb too weakly, by about 0.6 eV for each Yb atom beyond its usual error, and divalent YbCl₂ by 0.4, in our tests against measurement.", "r²SCAN puts ytterbium's filled 4f states too high, so the real gap may be much wider than r²SCAN's.", "With spin–orbit coupling a gap in r²SCAN+rVV10 is usually too narrow, so it needn't be nearer the real one than the gap without."], "caution": "Some of these results are doubtful; see the notes after them.", "structure": {"cell": {"a": 5.339, "c": 17.509}, "sites": [["Cs", "2a", 0, 0, 0], ["Cs", "2a", 0, 0, 0.2816], ["Yb", "2a", 0, 0, 0.6343], ["Br", "2a", 0, 0, 0.7998], ["Cl", "2a", 0, 0, 0.4804], ["Cl", "4b", 0, 0.5, 0.1381]], "relaxed_in": "r²SCAN+rVV10", "starting_structure": "a calculated one from the Open Quantum Materials Database"}, "values": {"refractive_index_at_long_wavelengths": 1.66, "electronic_permittivity": 2.75, "refractive_index_at_589_nm": 1.69, "refractive_index_at_589_nm_by_polarisation": {"across c": 1.7, "along c": 1.68}, "birefringence_at_long_wavelengths": 0.01, "birefringence_at_589_nm": 0.018, "abbe_number": 22, "onset_of_direct_absorption_at_1_per_μm_eV": 3.32, "onset_above_band_gap_eV": 0.43, "onset_of_direct_absorption_at_10_per_μm_eV": 4.04, "direct_absorption_at_589_nm_per_μm": 0, "efficiency_of_an_ideal_solar_cell_0.5_μm_thick_by_direct_absorption_percent": 2.6}, "ground_state": {"method": "r²SCAN+rVV10", "program": "dft", "energy_above_hull_meV_per_atom": 10, "magnetic_order": "none"}, "notes_on_the_results": {"notes": ["The shift to HSE06's gap, of 2.11 eV, is probably set by d or f levels. It would then be false for the other transitions, and this spectrum far from the real one.", "Every transition is moved up by 2.11 eV, which makes the least direct gap 2.89 eV, as in HSE06. That is also its band gap.", "The transition across r²SCAN+rVV10's least direct gap, at Γ, is weak: its Kane energy 2|p|²/m is 0.03 eV, as a mean over polarisations (0.02 across c and 0.03 along c). That is summed over the 3 transitions within about 0.03 eV of the lowest. No transition at that point up to 3.0 eV higher has a mean Kane energy of 1 eV.", "Direct absorption that is under 1 per μm, but can still matter in a thick piece, begins at the least direct gap of 2.89 eV.", "Some polarisation reaches 1 per μm at 3.32 eV, and at 3.70 eV all of them do, a spread of 0.38 eV. By axis, it is first reached at 3.32 eV across c and 3.70 eV along c.", "Up to 10 eV, the mean ε₂, smoothed by 0.1 eV, has peaks of 1.3 at 4.2 eV, 0.37 at 6.4 eV and 2.9 at 9.1 eV.", "Sunlight (AM1.5G) offers 2.5 mA/cm² above the band gap of 2.89 eV, of which a film 500 nm thick on a mirror, with no reflection at its front, absorbs 1.1. With only the radiative loss of a perfect absorber with that gap, a film's efficiency would be 2.6%. That is as uncertain as the absorption near the edge.", "The shift exceeds the gap that it corrects, so the strength of the absorption near the edge is uncertain. r²SCAN+rVV10 misplaces the f levels of Yb, so the transitions from or to them are unreliable.", "Spin–orbit coupling, which is left out, narrows the least direct gap by 0.63 eV, and may move the onsets by as much. The Abbe number would be lower, with the edge so near to blue light. A solar cell's efficiency could be far from this one."]}, "run_times": {"this_property": ["HSE06 single point with band energies (7 atoms, 75 k-points, bands at 4 k-points): 88 s on 16 vCPUs (Intel Xeon).", "r²SCAN+rVV10 single point with independent-particle optics (7 atoms, 147 k-points, 83 bands, k·p interpolation between the k-points): 48 s on 4 vCPUs (Intel Xeon).", "r²SCAN+rVV10 single point with independent-particle optics (7 atoms, 147 k-points, 1 k-point for the optics, 18 empty bands): 41 s on 4 vCPUs (Intel Xeon).", "Together these used 29 vCPU-minutes."]}}